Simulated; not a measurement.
{"formula": "KSb2Se4", "space_group": "P-1", "property": "band gap", "method": {"name": "HSE06, without phonons or spin–orbit coupling, but for the values that name the coupling", "program": "dft", "known_error": "In our tests on 150 semiconductors to which it gave 1 to 4 eV, HSE06 missed the measured gap by 0.3 eV on average, and was up to about 1 eV too narrow in ionic ones."}, "notes": ["HSE06's band edges were sought on its k-mesh, at points where the ground state's bands lie at or near their edges, and where its own levels pointed to a narrower gap. So a place that symmetry doesn't fix is usually taken from those bands, and is only rough.", "The change that spin–orbit coupling makes to the gap is from HSE06 made self-consistent with it.", "Coordinates of k are in the reciprocal axes of the conventional cell."], "values": {"band_gap_eV": 1.61, "gap_type": "indirect", "valence_top_at": "near k = (0, 0.07, 0.33)", "conduction_bottom_at": "zone-boundary point k = (0.5, 0.5, 0)", "least_direct_gap_eV": 2.01, "least_direct_gap_at": "near k = (−0.24, 0.3, 0.01)", "band_gap_with_spin_orbit_eV": 1.6, "least_direct_gap_with_spin_orbit_eV": 1.97}, "structure": {"cell": {"a": 6.476, "b": 7.001, "c": 9.464, "alpha": 81.12, "beta": 84.72, "gamma": 74.46}, "sites": [["K", "2i", 0.1849, 0.1874, 0.0637], ["Sb", "2i", 0.1579, 0.1855, 0.5484], ["Sb", "2i", 0.4398, 0.6002, 0.6686], ["Se", "2i", 0.0852, 0.4913, 0.7211], ["Se", "2i", 0.2207, 0.8558, 0.3777], ["Se", "2i", 0.3182, 0.9348, 0.7786], ["Se", "2i", 0.392, 0.5988, 0.086]], "relaxed_in": "r²SCAN+rVV10", "starting_structure": "a calculated one from the Materials Project"}, "ground_state": {"method": "r²SCAN+rVV10", "program": "dft", "energy_above_hull_meV_per_atom": 0, "band_gap_eV": 1.24, "band_gap_with_spin_orbit_eV": 1.22, "magnetic_order": "none"}, "run_times": {"this_property": ["HSE06 single point with band energies (14 atoms, 48 k-points, bands at 9 k-points): 76 s on 32 vCPUs (Intel Xeon).", "HSE06 single point with band energies (14 atoms, 12 k-points, bands at 4 k-points): 18 s on 16 vCPUs (AMD EPYC).", "HSE06+SOC single point with band energies (14 atoms, 12 k-points, bands at 4 k-points): 2.2 min on 32 vCPUs (AMD EPYC).", "Together these used 1.9 vCPU-hours."]}}